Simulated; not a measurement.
{"formula": "Zr2V4Co3C3", "space_group": "C2/c", "property": "orbital make-up of the electronic states", "method": {"name": "r²SCAN, with Löwdin's projections of the states", "program": "our DFT code", "known_error": "In our tests on 61 crystals, our DFT code and VASP agreed within 0.05 eV on a centre and 1 point on a share nine times in ten, but another choice of orbitals often changes a share by 10 to 60% of itself, and typically moves a centre by 0.1 eV, or by 0.3 for an early metal's d and 0.7 for a metal's p."}, "notes": ["Our DFT code projects the states on free atoms' orbitals, made orthogonal by Löwdin's method, and our own script averages over energy, so counts and shares are approximate.", "A shell's centre is the mean energy of the middle 80% of its filled states, over all its element's atoms, and its marks are the means around their 10% and 90% points. Its count includes its share of the bonds, so a formally empty shell has one too.", "Energies are from the Fermi level, and states are counted down to −12 eV, or −17 for Zr 4d, V 3d and C 2p. A shell may have gaps between its marks, so its centre is a mean and needn't be a level. Weight in a distant band can pull a mark far out, and the centre too.", "Densities of states are of both spins, and are converged to about 5%, except beside narrow peaks and in dips. Those at the Fermi level are averaged over about 0.1 eV, so beside a steep edge they take in its tail.", "The rest of the states lies in shells that aren't named, such as most elements' outer s, or in no orbital, as between the atoms. Most metals' empty p shells aren't projected on, so their neighbours' counts and shares take in part of that weight.", "The remaining notes are on the crystal's structure and ground state.", "r²SCAN puts the magnetic metals Cr, Fe and Co too low in energy beside many of their compounds, so one that has been made can seem unstable, most of all where that element is among its competing phases.", "r²SCAN can give a metal moments that are too large, or that the real one lacks, and can choose the wrong order."], "caution": "The crystal's structure or ground state is in some doubt; see the notes after the results.", "structure": {"cell": {"a": 8.986, "b": 5.132, "c": 12.899, "beta": 104.1}, "sites": [["Zr", "8f", 0.0391, 0.0819, 0.8793], ["V", "8f", 0.1116, 0.4086, 0.0848], ["V", "8f", 0.2238, 0.4197, 0.4153], ["Co", "4e", 0, 0.4191, 0.25], ["Co", "8f", 0.251, 0.338, 0.7497], ["C", "4c", 0.25, 0.25, 0], ["C", "8f", 0.0863, 0.2581, 0.5004]], "relaxed_in": "r²SCAN", "starting_structure": "a calculated one from the Open Quantum Materials Database"}, "values": {"filled_shells": {"Zr 4d": {"electrons_per_atom": 3.1, "centre_eV": -2.82, "lower_mark_eV": -7.2, "upper_mark_eV": -0.6}, "V 3d": {"electrons_per_atom": 3.9, "centre_eV": -2.61, "lower_mark_eV": -6.0, "upper_mark_eV": -0.5}, "Co 3d": {"electrons_per_atom": 7.7, "centre_eV": -2.43, "lower_mark_eV": -3.8, "upper_mark_eV": -0.8}, "C 2p": {"electrons_per_atom": 3.3, "centre_eV": -4.2, "lower_mark_eV": -5.7, "upper_mark_eV": -2.5}}, "states_at_the_fermi_level_per_eV_per_atom": 0.42, "mean_states_per_eV_per_atom_in_ranges_from_the_fermi_level": {"−1.5 to 0 eV": 0.81, "−0.3 to 0 eV": 0.44, "0 to 0.3 eV": 0.48, "0 to 1.5 eV": 0.86}, "shares_at_the_fermi_level_percent": {"V 3d": 47, "Co 3d": 24, "Zr 4d": 15, "C 2p": 4, "the rest": 11}, "states_at_the_fermi_level_per_eV_per_atom_of_its_element": {"Zr 4d": 0.38, "V 3d": 0.6, "Co 3d": 0.4, "C 2p": 0.063}}, "ground_state": {"method": "r²SCAN", "program": "our DFT code", "energy_above_hull_meV_per_atom": 28, "magnetic_order": "antiferromagnetic", "kind_of_order_is_decided_in_this_method": false}, "notes_on_the_results": {"notes": ["Within 1.5 eV of the Fermi level the density of states, per eV and atom and averaged over about 0.1 eV, is highest (1.11) at +1.45 eV. Within 1.5 eV of the Fermi level it is lowest (0.42) at the Fermi level.", "The remaining notes are on the crystal's structure and ground state.", "The magnetic order is undecided, since the lowest states are too close to rank with confidence.", "A non-collinear magnetic order, of which none was calculated, is likely to be lower."]}, "run_times": {"this_property": ["Our DFT code, r²SCAN single point with density of states (24 atoms, 8×8×8 k-mesh, 15×15×15 k-mesh for the density of states, spin-polarised): 20 min on 16 vCPUs (AMD EPYC)."]}}